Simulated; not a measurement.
{"formula": "Zn4InGaO7", "space_group": "P6_3/mmc", "property": "orbital make-up of the electronic states", "method": {"name": "r²SCAN, with Löwdin's projections of the states", "program": "our DFT code", "known_error": "In our tests on 61 crystals, our DFT code and VASP agreed within 0.05 eV on a centre and 1 point on a share nine times in ten, but another choice of orbitals often changes a share by 10 to 60% of itself, and typically moves a centre by 0.1 eV, or by 0.3 for an early metal's d and 0.7 for a metal's p."}, "notes": ["Our DFT code projects the states on free atoms' orbitals, made orthogonal by Löwdin's method, and our own script averages over energy, so counts and shares are approximate.", "A shell's centre is the mean energy of the middle 80% of its filled states, over all its element's atoms, and its marks are the means around their 10% and 90% points. Its count includes its share of the bonds, so a formally empty shell has one too.", "What a shell has below the lowest energy that is counted, as in the 2s bands of N, O and F, is left out, so its count can be short.", "In our tests against measurement (in arXiv:1505.05245 and arXiv:2007.11150), r²SCAN put the d states of Zn and Cd 1.6 to 3.2 eV too high.", "Energies are from the valence-band top, and states are counted down to −12 eV, or −17 for Zn 3d, In 5s and Ga 4s. A shell may have gaps between its marks, so its centre is a mean and needn't be a level. Weight in a distant band can pull a mark far out, and the centre too.", "The shares of the highest filled and the lowest empty state are means over any states that are degenerate with them. Those within 0.3 eV can differ, since a flatter band nearby can outweigh that state.", "These states are calculated without spin–orbit coupling, which would split In 5p.", "The remaining notes are on the crystal's structure and ground state.", "The gap of an oxide of Zn, Cd, In or tetravalent Sn in r²SCAN is often half the real one."], "caution": "Some of these results are doubtful; see the notes after them.", "values": {"filled_shells": {"Zn 3d": {"electrons_per_atom": 9.9, "centre_eV": -4.37, "lower_mark_eV": -5.5, "upper_mark_eV": -2.1}, "In 5s": {"electrons_per_atom": 0.5, "centre_eV": -4.9, "lower_mark_eV": -5.8, "upper_mark_eV": -3.1}, "In 5p": {"electrons_per_atom": 0.7, "centre_eV": -3.29, "lower_mark_eV": -5.3, "upper_mark_eV": -1.6}, "Ga 4s": {"electrons_per_atom": 0.5, "centre_eV": -6.69, "lower_mark_eV": -7.6, "upper_mark_eV": -4.3}, "Ga 4p": {"electrons_per_atom": 0.7, "centre_eV": -4.64, "lower_mark_eV": -6.5, "upper_mark_eV": -2.2}, "O 2p": {"electrons_per_atom": 5.2, "centre_eV": -2.88, "lower_mark_eV": -5.6, "upper_mark_eV": -0.7}}, "shares_within_0.3_eV_of_the_valence_band_top_percent": {"O 2p": 75, "Zn 3d": 23, "the rest": 2}, "shares_within_0.3_eV_of_the_conduction_band_bottom_percent": {"In 5s": 12, "Ga 4s": 10, "O 2p": 6, "In 5p": 1, "the rest": 71}, "shares_of_the_highest_filled_state_percent": {"O 2p": 75, "Zn 3d": 23, "the rest": 1}, "shares_of_the_lowest_empty_state_percent": {"In 5s": 13, "Ga 4s": 10, "the rest": 76}}, "structure": {"cell": {"a": 3.279, "c": 32.831}, "sites": [["Zn", "4e", 0, 0, 0.1713], ["Zn", "4f", "1/3", "2/3", 0.0928], ["In", "2a", 0, 0, 0], ["Ga", "2c", "1/3", "2/3", 0.25], ["O", "2b", 0, 0, 0.25], ["O", "4e", 0, 0, 0.1114], ["O", "4f", "1/3", "2/3", 0.0331], ["O", "4f", "1/3", "2/3", 0.19]], "relaxed_in": "r²SCAN", "starting_structure": "a calculated one from the Materials Project"}, "ground_state": {"method": "r²SCAN", "program": "our DFT code", "energy_above_hull_meV_per_atom": 13, "magnetic_order": "none"}, "notes_on_the_results": {"notes": ["The rest of the states lies in shells that aren't named, such as most elements' outer s, or in no orbital, as between the atoms. At the conduction-band bottom it is so large that the named shells are a poor description. Most metals' empty p shells aren't projected on, so their neighbours' counts and shares take in part of that weight."]}, "run_times": {"this_property": ["Our DFT code, r²SCAN single point with density of states (26 atoms, 243 k-points, 1,200-point k-mesh for the density of states): 44 s on 16 vCPUs (Intel Xeon)."]}}